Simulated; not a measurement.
{"formula": "C22H34Cu2I2O4S4", "space_group": "C2/m", "property": "point defect", "of": {"defect": "F on O's site"}, "method": {"name": "r²SCAN+rVV10 supercell at one k-point, searched from several starting structures in PBEsol, corrected for its size, and set against HSE06's band edges", "program": "VASP 6.6.1, with our DFT code for the band edges and the permittivity, and pydefect 0.10.1 for the correction"}, "notes": ["Charges from +1 to −1 were calculated, in a supercell of 136 atoms whose images lie 10.2 Å apart. There, at one mean-value k-point, away from Γ, VASP relaxed eleven defect structures with PBEsol, and then, with r²SCAN+rVV10, the best at each charge that the defect held. A relaxation stops, often at its first step in the second functional, once it is predicted to gain under 4 meV more in the first or 8 meV in the second, and that gain is counted. One that runs out of steps may have up to 50 meV left. The size correction (after Kumagai and Oba) uses a static permittivity of 3.4 to 3.9 by axis.", "The remaining notes are on the crystal's structure and ground state.", "r²SCAN binds monovalent Cu in halides too weakly against divalent Cu and the metal, by 0.3 to 0.5 eV for each Cu atom in our tests against measurement. So it makes the real CuCl, CuBr and CuI unstable, and halides with less Cu too stable.", "r²SCAN+rVV10 puts Cu's and Ag's filled d levels too high, so such a compound's gap is typically 0.6 to 1.1 eV too narrow, and can close."], "caution": "Some of these results are doubtful; see the notes after them.", "structure": {"cell": {"a": 8.159, "b": 18.673, "c": 9.286, "beta": 106.4}, "sites": [["Cu", "4i", 0.1692, 0, 0.5552], ["H", "4g", 0, 0.3685, 0], ["H", "8j", 0.0825, 0.1491, 0.1324], ["H", "8j", 0.0846, 0.3668, 0.7806], ["H", "8j", 0.102, 0.4439, 0.6772], ["H", "8j", 0.0769, 0.1559, 0.627], ["H", "8j", 0.1932, 0.1954, 0.0208], ["H", "8j", 0.2156, 0.2389, 0.3716], ["H", "8j", 0.159, 0.2628, 0.7567], ["H", "8j", 0.2095, 0.1305, 0.8027], ["C", "4g", 0, 0.4267, 0], ["C", "8j", 0.01, 0.4624, 0.8708], ["C", "8j", 0.0252, 0.418, 0.7414], ["C", "8j", 0.0806, 0.1972, 0.0637], ["C", "8j", 0.2361, 0.265, 0.272], ["C", "8j", 0.2087, 0.1578, 0.6984], ["O", "8j", 0.086, 0.2608, 0.1493], ["S", "8j", 0.1765, 0.3974, 0.4017], ["I", "4i", 0.0266, 0, 0.2598]], "relaxed_in": "r²SCAN+rVV10", "starting_structure": "a measured one from the Crystallography Open Database"}, "values": {"stable_charges": null, "transition_levels": null, "formation_energy_with_fermi_level_at_valence_band_top_eV": null, "formation_energy_with_fermi_level_in_mid_gap_eV": null}, "ground_state": {"method": "r²SCAN+rVV10", "program": "our DFT code", "energy_above_hull_meV_per_atom": 147, "magnetic_order": "none"}, "notes_on_the_results": {"notes": ["The band edges are HSE06's, by our DFT code, 3.6 eV apart. Aligned by the mean electrostatic potential, HSE06's valence-band top lies 0.68 eV below r²SCAN+rVV10's, and its conduction-band bottom 0.36 eV above r²SCAN+rVV10's, whose gap is 2.54 eV with the supercell's settings. These values leave out spin–orbit coupling, which narrows the ground state's gap by 0.05 eV. Unless it is said below, a deep level stays put while those edges move, so its depth changes by that edge's shift.", "The defect's levels aren't settled, since at a charge of +1 and −1 a run didn't finish or didn't settle.", "The study goes on without counting those runs of the defect, so none of the numbers below is settled. As the Fermi level rises through the gap, the defect's charge goes from 0 to −1. (0/−1) lies 0.63 eV above the valence-band top and 2.96 eV below the conduction-band bottom.", "At a charge of 0, with one unpaired electron and 77% of the atoms' spin on one C, it has 1 C at 1.41 Å, where O had 2 C at 1.42 Å (of which 1 C is now 2.93 Å away), and lies 1.2 Å off the site, and 2 H atoms have moved 0.8 to 0.9 Å away from the defect's site. At a charge of −1, it has 4 H at 1.73 to 2.00 Å, where O had 2 C at 1.42 Å and 1 H at 2.08 Å (of which 2 C are now 2.83 to 3.26 Å away), and lies 2.2 Å off the site, and 2 H atoms have moved 1.7 to 1.8 Å off their sites.", "Formation energy, not settled: 0.35 eV with the Fermi level in mid-gap (1.51 eV at the valence-band top and −1.45 eV at the conduction-band bottom), with chemical potentials, counted from the elements at 0 K, of −3.22 eV for F and −2.63 eV for O, in equilibrium with elemental C, solid CH₄ from the Materials Project, solid (H₃O)I·2H₂O (structure by analogy) and solid (H₃O)F from the Materials Project. By these energies the crystal can't form from H₂, I₂ and O₂ at 1000 K and 1 bar (−0.71 eV for H, −1.06 eV for I and −1.10 eV for O), so, of the growths that its competing phases allow, the one that needs the least of those gases is taken, whether or not it is the best. Where the energy is below zero, the defect would form until it had moved the Fermi level. These energies put the crystal 147 meV per atom above its competing phases of other formulas, so it is taken as level with them, which narrows the chemical potentials' range or fixes them.", "At a charge of 0 the defect can capture an electron from the conduction-band bottom, which frees 2.96 eV. Its luminescence isn't settled, since its levels aren't, so these numbers are only for information. The atoms then rearrange, by 17.1 amu^½ Å in mass-weighted distance, and give 3.22 eV to phonons, which is more than that, so it gives off no light. An atom moves by 1.5 Å or more, so that distance is too long if a like site lies nearer. By the forces that set off that motion, the phonons' mean energy is 28 meV, and so the Huang–Rhys factor is 114. The two states' parabolas cross 0.01 eV up, which is the classical barrier to capture without light. Any error in HSE06's gap passes into these energies.", "At a charge of +1 and −1 at least one starting structure didn't settle, or rearranged the whole cell, and is left out.", "At a charge of −1 it has moved so far that it is really an interstitial beside a vacancy. Only the nearest neighbours are listed, so longer bonds may be left out."], "on_the_method": {"known_error": "Twenty donors' levels were 0.15 eV from measured ones on average, but the seven deeper than 0.1 eV were 0.4 off and the worst 1.4; formation energies were 0.5 eV off for Schottky and Frenkel pairs, nearly all in halides, and a like calculation of neutral oxygen vacancies was 0.8 eV off."}}, "run_times": {"this_property": ["Our DFT code, r²SCAN single point, 2 runs (68 atoms): 10 s (20 k-points) and 17 s (60 k-points) on 16 vCPUs (AMD EPYC).", "Our DFT code, r²SCAN single point with band energies, 4 runs (68 atoms): from 12 s (20 k-points, bands at 10 k-points) to 24 s (20 k-points, bands at 31 k-points) on 16 vCPUs, summing to 70 s.", "Our DFT code, HSE06 single point with band energies (68 atoms, 20 k-points, bands at 1 k-point): 4.9 min on 32 vCPUs (Intel Xeon).", "Our DFT code, r²SCAN DFPT Γ-point phonons, permittivity and Born charges with their ground state (68 atoms, 24 k-points, further k-points of its own for the field's response): 6.0 min on 16 vCPUs (Intel Xeon).", "pydefect, finite-size charge corrections, 11 runs: 2 to 3 s each on 4 vCPUs, summing to 24 s.", "Its runs, timed or not, include those on the perfect crystal, and any on an element, but not those behind its hull of competing phases."]}}